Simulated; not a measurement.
{"formula": "Y3PdCu2", "space_group": "Cmmm", "property": "orbital make-up of the electronic states", "method": {"name": "r²SCAN, with Löwdin's projections of the states", "program": "our DFT code", "known_error": "In our tests on 61 crystals, our DFT code and VASP agreed within 0.05 eV on a centre and 1 point on a share nine times in ten, but another choice of orbitals often changes a share by 10 to 60% of itself, and typically moves a centre by 0.1 eV, or by 0.3 for an early metal's d and 0.7 for a metal's p."}, "notes": ["Our DFT code projects the states on free atoms' orbitals, made orthogonal by Löwdin's method, and our own script averages over energy, so counts and shares are approximate.", "A shell's centre is the mean energy of the middle 80% of its filled states, over all its element's atoms, and its marks are the means around their 10% and 90% points. Its count includes its share of the bonds, so a formally empty shell has one too.", "Energies are from the Fermi level, and states are counted down to −12 eV, or −17 for Y 4d. A shell may have gaps between its marks, so its centre is a mean and needn't be a level. Weight in a distant band can pull a mark far out, and the centre too.", "Densities of states are of both spins, and are converged to about 5%, except beside narrow peaks and in dips. Those at the Fermi level are averaged over about 0.1 eV, so beside a steep edge they take in its tail.", "The rest of the states lies in shells that aren't named, such as most elements' outer s, or in no orbital, as between the atoms. Most metals' empty p shells aren't projected on, so their neighbours' counts and shares take in part of that weight.", "The d shell of Y is wide enough to take in part of the neighbours' states, so its weight in the filled states and at the Fermi level can be too high."], "values": {"filled_shells": {"Y 4d": {"electrons_per_atom": 2.2, "centre_eV": -2.1, "lower_mark_eV": -4.1, "upper_mark_eV": -0.3}, "Pd 4d": {"electrons_per_atom": 9.3, "centre_eV": -3.43, "lower_mark_eV": -4.1, "upper_mark_eV": -2.5}, "Cu 3d": {"electrons_per_atom": 9.7, "centre_eV": -3.14, "lower_mark_eV": -3.6, "upper_mark_eV": -2.7}}, "states_at_the_fermi_level_per_eV_per_atom": 0.64, "mean_states_per_eV_per_atom_in_ranges_from_the_fermi_level": {"−1.5 to 0 eV": 0.53, "−0.3 to 0 eV": 0.61, "0 to 0.3 eV": 0.63, "0 to 1.5 eV": 0.79}, "shares_at_the_fermi_level_percent": {"Y 4d": 62, "Cu 3d": 6, "Pd 4d": 5, "the rest": 27}, "states_at_the_fermi_level_per_eV_per_atom_of_its_element": {"Y 4d": 0.79, "Pd 4d": 0.19, "Cu 3d": 0.11}}, "structure": {"cell": {"a": 4.916, "b": 14.764, "c": 3.473}, "sites": [["Y", "2a", 0, 0, 0], ["Y", "4i", 0, 0.3322, 0], ["Pd", "2c", 0.5, 0, 0.5], ["Cu", "4j", 0, 0.1665, 0.5]], "relaxed_in": "r²SCAN", "starting_structure": "a calculated one from the Alexandria database"}, "ground_state": {"method": "r²SCAN", "program": "our DFT code", "energy_above_hull_meV_per_atom": 34, "magnetic_order": "none"}, "notes_on_the_results": {"notes": ["Within 1.5 eV of the Fermi level the density of states, per eV and atom and averaged over about 0.1 eV, is highest (1.29) at +0.80 eV. It stays above half of that from +0.53 to +1.28 eV. Within 1.5 eV of the Fermi level it is lowest (0.21) at +1.45 eV."]}, "run_times": {"this_property": ["Our DFT code, r²SCAN single point with density of states (6 atoms, 640 k-points, 3,724-point k-mesh for the density of states): 20 s on 16 vCPUs (AMD EPYC)."]}}